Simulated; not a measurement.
{"material": "anatase TiO₂ with 1 Lu for Ti and 1 interstitial H in 8 formula units, in the lowest arrangement found, stress-free", "wanted": "its permittivity, soft modes and gap, as a capacitor's dielectric", "series": ["anatase TiO₂ with 1 M for Ti and 1 interstitial H in 8 formula units, in the lowest arrangement found, stress-free: M changes", "anatase TiO₂ with n times 1 Lu for Ti and 1 interstitial H, in the lowest arrangement found, stress-free: the share changes", "anatase TiO₂ with 1 Lu for Ti in 8 formula units, made neutral, in the lowest arrangement found, stress-free: what makes it neutral changes"], "method": "Plane-wave PAW DFT in VASP 6.6.1 (a patched build, r10), at 0 K and without spin, in a neutral periodic cell, Ti₇LuHO₁₆. It has a cutoff of 600 eV, mostly the GW potentials, a correction for Pulay stress, and 8 k-points, moved a quarter of a step off Γ. The 4f shell of Lu is held in the core. The learned potential PET-MAD relaxed all 6 distinct arrangements of the added and missing atoms. It then searched for distortions from 190 shaken starts, and PBEsol relaxed its lowest 2 minima and went on from the lowest. The arrangements had two searches, of which the second and longer favoured symmetric ones, and replaced the first only if PBEsol put it 3 meV per formula unit lower. Each functional relaxed the atoms and the lattice itself, and went on downhill wherever a vibration at Γ was unstable, alone or with a strain, whose stiffness was taken from the learned potential. So only distortions with this cell's period were tried. Force constants are by central differences: along all 72 directions in PBEsol, and along the soft and polar ones (16 in r²SCAN+rVV10 and 24 in the LDA) in the others, with PBEsol's between the rest. Optical permittivities and Born charges are by perturbation theory, which VASP doesn't have for meta-GGAs. So each permittivity that is labelled r²SCAN+rVV10 has that functional's structure and forces, but PBEsol's optical part and Born charges on that structure. For fields of 1 MV/cm, the atoms are relaxed at fixed strain under the field's forces on their zero-field Born charges, with the symmetry that the field leaves. Gaps are on a finer mesh through Γ. A hybrid's is for the r²SCAN+rVV10 structure, as PBEsol's gap there plus the hybrid's change from it on a coarse mesh. The dielectric-dependent hybrid is PBE0 with its share of exact exchange set to 1 over PBEsol's mean optical permittivity there.", "definitions": "Permittivities are relative and at fixed strain, for one domain with classical ions at 0 K, and have no part from moving walls, hopping defects or carriers. a, b and c are the conventional axes of the ideal anatase structure, as this cell deforms them. Where it shears them, values along a, b and c are along the three perpendicular directions that lie nearest to them. A mean is a third of the trace. A numerical range is for every force constant being 0.1 eV/Å² stiffer or softer, and a permittivity is given as over a value where a direction that carries a dipole is too flat to resolve. The permittivity between two fields is the change in electric displacement over the change in field, each applied to the relaxed cell. An axis's soft mode is the lowest transverse vibration that gives at least a tenth of the ions' permittivity along it, or else the one that gives most. Where several give about a tenth, a slight change in the forces can change which that is. A negative frequency is an imaginary one. A polar distortion is one that allows a polarisation which the ions on their ideal sites wouldn't, and may be only a dopant's off-centring. Shifts are from the nearest ideal sites, less the anions' mean shift. Their polarisation has no part from the electrons, and includes that of the atoms that move around a dopant or vacancy, which isn't ferroelectricity. Space groups hold within 0.012 Å, and coordinations are Hoppe's effective ones. A cell's framework is the bonds of the cations on Ti's sites, up to 1.3 times each one's mean length. The cell counts as its phase while it keeps most of the ideal framework's bonds, gains few others, and keeps roughly its shape, so it may be tilted, distorted, or rebuilt around a dopant.", "known_errors": ["Against measurements, where the first method is judged by marks that were set beforehand. In these checks alone, a cell with any polar distortion counts as having a 1/ε of 0, since none of the measured crystals is ferroelectric.", "1/ε of rutile, anatase, SnO₂ and GeO₂ at room temperature, in r²SCAN+rVV10, PBEsol and the LDA: 7 values are off by a mean 27%, 31% and 21%, or with signs −23%, −31% and −19% (mark 20%). That misses.", "1/ε of rutile, titanates and BaZrO₃ under 50 K, in r²SCAN+rVV10, PBEsol and the LDA: 6 values are off by a mean 32%, 49% and 31%, or with signs −27%, −49% and −2.7% (mark 20%). That misses.", "1/ε between undoped oxides or their axes, in r²SCAN+rVV10, PBEsol and the LDA: 20 changes are off by 23%, 24% and 26% of their mean size (mark 50%); the sign is right in 20, 20 and 20 of 20 (mark 80%). That passes. Scored again afterwards, with each polar cell's own permittivity: 20 changes are off by 24%, 26% and 26% of their mean size; the sign is right in 20, 19 and 20 of 20.", "1/ε with doping or alloying, in rutile, perovskites and MgO, where Al in rutile has only a sign, in r²SCAN+rVV10, PBEsol and the LDA: 7 changes are off by 132%, 122% and 136% of their mean size (mark 50%); the sign is right in 8, 5 and 7 of 10 (mark 80%). That misses. Scored again afterwards, with each polar cell's own permittivity: 7 changes are off by 62%, 72% and 63% of their mean size; the sign is right in 8, 6 and 7 of 10.", "SrTiO₃'s permittivity between ±1 MV/cm at room temperature, from a fit that is probably extrapolated, and which of two directions in rutile a field lowers more, in r²SCAN+rVV10, PBEsol and the LDA: 1 value is off by 39%, 54% and 17%, or with signs 39%, 54% and 17% (mark 30%); the sign is right in 1, 1 and 1 of 1 (mark 100%). That misses.", "Undoped oxides' soft modes at room temperature, in r²SCAN+rVV10, PBEsol and the LDA: 11 values are off by a mean 17%, 27% and 15%, or with signs −14%, −27% and −9% (mark 15%). That misses.", "Undoped oxides' lattice constants at room temperature, in r²SCAN+rVV10, PBEsol and the LDA: 12 values are off by a mean 0.2%, 0.3% and 1.2%, or with signs −0.2%, −0.3% and −1.2% (mark 0.5%). That passes.", "Undoped oxides' optical permittivity, which for the first method is PBEsol's on its structure, in r²SCAN+rVV10, PBEsol and the LDA: 7 values are off by a mean 15%, 16% and 15%, or with signs 15%, 16% and 15% (mark 10%). That misses.", "Undoped oxides' gaps, mostly optical ones, in HSE06, the dielectric-dependent hybrid, r²SCAN+rVV10, PBEsol and the LDA: 18 values are off by a mean 8%, 6%, 29%, 42% and 40%, or with signs −2.6%, 3.0%, −29%, −42% and −40% (mark 10%); 11 changes are off by 38%, 20%, 38%, 48% and 43% of their mean size (mark 50%); the sign is right in 10, 11, 10, 9 and 10 of 11 (mark 80%). That passes.", "A ferroelectric cell's permittivity is that of one frozen domain. So a dopant or strain that makes it more polar can lower it here, and yet raise it at room temperature, by bringing the Curie point nearer. No such permittivity has a check against measurements.", "A finer k-mesh moved a soft mode's force constant by up to 0.1 eV/Å² in rutile, anatase and SrTiO₃, which is about 3% of a permittivity of 100, and 30% of one of 1,000. Equivalent axes can differ by as much. Four cases were repeated whole on finer meshes, which moved their gaps by under 1%.", "In the first 63 repeats in Quantum ESPRESSO, with other potentials, PBEsol's 1/ε differed by a median 3%. Soft crystals differed more: KTaO₃'s permittivity was about 330 here and 2,500 there, and BaO's 109 and 75.", "A doped cell is one arrangement, and not an average over them. So the arrangement, and the cell's shape, can decide the sign of a change, and of a trend with the share.", "The learned potential slightly favours polar forms. Of the first 135 cells that were searched again from another seed, two ended lower, by 1 and 4 meV per formula unit. "], "doubts": ["Some of these results are doubtful; see the notes after them."], "static_permittivity_along_a_b_c": {"r²SCAN+rVV10": [45.4, 75.1, 23.3], "PBEsol": [50.4, 102, 24.4], "LDA": [40.6, 57.5, 23.0]}, "mean_static_permittivity": {"r²SCAN+rVV10": 47.9, "PBEsol": 58.8, "LDA": 40.3}, "optical_permittivity_along_a_b_c": {"PBEsol on the r²SCAN+rVV10 structure": [5.96, 6.26, 5.67], "PBEsol": [5.95, 6.25, 5.66], "LDA": [5.99, 6.36, 5.7]}, "along b (the most polarisable axis in PBEsol)": {"static_permittivity's_numerical_range": {"r²SCAN+rVV10": [71.4, 79.9], "PBEsol": [92.9, 114], "LDA": [56.0, 59.2]}, "permittivity_between_fields_of_±1_MV_per_cm": {"r²SCAN+rVV10": 65.2, "PBEsol": 74.0, "LDA": 55.7}, "polarisation_gained_in_each_field_uC_per_cm2": {"r²SCAN+rVV10": [5.91, 5.46], "PBEsol": [6.92, 6.02], "LDA": [4.96, 4.73]}, "energy_stored_in_each_field_J_per_cm3": {"r²SCAN+rVV10": [2.76, 2.53], "PBEsol": [2.98, 2.64], "LDA": [2.45, 2.3]}}, "soft_mode_along_a_b_c_per_cm": {"r²SCAN+rVV10": [223, 56, 273], "PBEsol": [124, 51, 264], "LDA": [150, 108, 363]}, "its_share_of_the_ions'_permittivity": {"r²SCAN+rVV10": [0.16, 0.14, 0.11], "PBEsol": [0.14, 0.31, 0.12], "LDA": [0.14, 0.34, 0.1]}, "the_cell's_lowest_and_highest_optical_vibration_per_cm": {"PBEsol": [51, 3409]}, "gap_eV": {"r²SCAN+rVV10": 2.58, "PBEsol": 2.17, "LDA": 2.16, "HSE06": 3.74, "dielectric-dependent hybrid": 3.71}, "dielectric-dependent_hybrid's_share_of_exact_exchange": 0.168, "space_group": {"r²SCAN+rVV10": "Cm, whose arrangement is itself polar", "PBEsol": "Cm, whose arrangement is itself polar", "LDA": "Cm, whose arrangement is itself polar"}, "a_b_c_A": {"r²SCAN+rVV10": [3.783, 3.812, 9.89], "PBEsol": [3.779, 3.808, 9.906], "LDA": [3.75, 3.772, 9.811]}, "angles_deg": {"r²SCAN+rVV10": [90.3, 90.0, 90.0], "PBEsol": [90.3, 90.0, 90.0], "LDA": [90.3, 90.0, 90.0]}, "volume_per_formula_unit_A3": {"r²SCAN+rVV10": 35.65, "PBEsol": 35.63, "LDA": 34.69}, "mean_polar_shift_of_Ti_along_a_b_c_A": {"r²SCAN+rVV10": [0.0, -0.036, 0.028], "PBEsol": [0.0, -0.037, 0.027], "LDA": [0.0, -0.031, 0.027]}, "polarisation_of_the_ions'_shifts_by_formal_charges_uC_per_cm2": {"r²SCAN+rVV10": 4.4, "PBEsol": 4.4, "LDA": 3.4}, "what_explains_them_in_r²SCAN+rVV10": {"by_element": {"Ti": {"mean_bond_A": 1.941, "shortest_bond_A": 1.856, "coordination": 5.7, "largest_shift_A": 0.22, "mean_PBEsol_born_charge_along_a_b_c_e": [6.06, 6.31, 5.47]}, "Lu": {"mean_bond_A": 2.152, "shortest_bond_A": 2.076, "coordination": 5.8, "largest_shift_A": 0.05, "mean_PBEsol_born_charge_along_a_b_c_e": [3.74, 4.19, 4.13]}, "O": {"largest_shift_A": 0.67, "mean_PBEsol_born_charge_along_a_b_c_e": [-2.91, -3.07, -2.68]}, "H": {"mean_bond_A": 0.973, "shortest_bond_A": 0.973, "coordination": 1.0, "largest_shift_A": 0.63, "mean_PBEsol_born_charge_along_a_b_c_e": [0.36, 0.76, 0.39]}}, "framework's_bonds": {"ideal": 48, "lost": 1, "new": 0}, "valence_edge": {"over_the_mean_potential_at_the_oxygen_cores_eV": 122.36, "elements'_shares": {"O": 0.97}}, "conduction_edge": {"over_the_mean_potential_at_the_oxygen_cores_eV": 124.94, "elements'_shares": {"Ti": 0.97}}}, "changes": {"from": "anatase TiO₂, stress-free", "1000 over the mean static permittivity": {"r²SCAN+rVV10": -0.1, "PBEsol": -2.3, "LDA": 2.4, "methods_agree_on_the_sign": "no"}, "the permittivity between fields of ±1 MV/cm along the most polarisable axis": {"r²SCAN+rVV10": 7.9, "PBEsol": 11.4, "LDA": 2.6, "methods_agree_on_the_sign": "yes"}, "the gap, in eV": {"r²SCAN+rVV10": 0.03, "PBEsol": 0.03, "LDA": 0.05, "HSE06": 0.05, "dielectric-dependent hybrid": 0.21, "methods_agree_on_the_sign": "yes"}}, "r²SCAN+rVV10_structure": {"cell_A": [[3.783, 3.812, -0.01], [3.783, -3.812, 0.01], [0.0, 0.026, -9.89]], "fractional_positions": {"Ti": "0.0011 0.5042 0.4997; 0.4958 0.9989 0.4997; 0.2342 0.2553 0.2597; 0.2417 0.7583 0.7404; 0.7478 0.2522 0.7376; 0.7447 0.7658 0.2597; 0.4950 0.5050 0.9776", "Lu": "0.9930 0.0070 0.9978", "O": "0.0357 0.5295 0.2950; 0.9947 0.5048 0.6963; 0.9949 0.0051 0.7713; 0.4705 0.9643 0.2950; 0.2670 0.2859 0.0622; 0.2366 0.2394 0.4578; 0.4952 0.0053 0.6963; 0.9683 0.0317 0.2210; 0.2597 0.7403 0.5388; 0.2541 0.7459 0.9355; 0.4952 0.5048 0.7791; 0.7394 0.2606 0.5328; 0.7141 0.7330 0.0622; 0.7606 0.7634 0.4578; 0.7342 0.2658 0.9337; 0.5646 0.4354 0.2522", "H": "0.6921 0.3079 0.2487"}}, "notes_on_the_results": {"doubts": ["In r²SCAN+rVV10 and PBEsol the cell is polar, so its permittivity may be a frozen ferroelectric's, and far from that at room temperature."]}, "run_times": ["a search with the learned potential PET-MAD (25 atoms): 127 s on 16 vCPUs (Intel Xeon).", "a search with the learned potential PET-MAD (25 atoms): 221 s on 32 vCPUs (AMD EPYC).", "PBEsol relaxation in VASP, 3 runs (25 atoms): 210 to 290 s each on 16 vCPUs (AMD EPYC).", "PBEsol forces on displaced atoms in VASP, 4 runs (25 atoms): 712 to 1,238 s each on 16 vCPUs (AMD EPYC, Intel Xeon).", "r²SCAN+rVV10 relaxation in VASP (25 atoms): 1,350 s on 16 vCPUs (AMD EPYC).", "PBEsol permittivity and Born charges by perturbation theory in VASP, 2 runs (25 atoms): 826 to 864 s each on 16 vCPUs (AMD EPYC).", "r²SCAN+rVV10 forces on displaced atoms in VASP, 4 runs (25 atoms): 591 to 1,078 s each on 16 vCPUs (AMD EPYC).", "r²SCAN+rVV10 relaxation under constant forces in VASP, 2 runs (25 atoms): 1,104 to 1,113 s each on 16 vCPUs (AMD EPYC, Intel Xeon).", "r²SCAN+rVV10 levels on a fine mesh in VASP (25 atoms): 500 s on 16 vCPUs (Intel Xeon).", "PBEsol relaxation under constant forces in VASP, 2 runs (25 atoms): 245 to 276 s each on 16 vCPUs (AMD EPYC).", "PBEsol levels on a fine mesh in VASP, 2 runs (25 atoms): 204 to 364 s each on 16 vCPUs (AMD EPYC, Intel Xeon).", "LDA relaxation in VASP (25 atoms): 297 s on 16 vCPUs (AMD EPYC).", "LDA forces on displaced atoms in VASP, 5 runs (25 atoms): 122 to 942 s each on 16 vCPUs (AMD EPYC).", "LDA permittivity and Born charges by perturbation theory in VASP (25 atoms): 580 s on 16 vCPUs (AMD EPYC).", "LDA relaxation under constant forces in VASP, 2 runs (25 atoms): 214 to 223 s each on 16 vCPUs (AMD EPYC).", "LDA levels on a fine mesh in VASP (25 atoms): 276 s on 16 vCPUs (AMD EPYC).", "HSE06 single point in VASP (25 atoms): 646 s on 32 vCPUs (Intel Xeon).", "dielectric-dependent hybrid single point in VASP (25 atoms): 573 s on 32 vCPUs (AMD EPYC)."]}